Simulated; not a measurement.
{"formula": "RbTl2MoBr6", "space_group": "P2_1/c", "property": "magnetic ordering temperature, exchange couplings and magnons", "method": {"name": "r²SCAN+U+rVV10 (U = 2.7 eV on Mo) fit to collinear orders' energies, with a classical Monte Carlo", "program": "The DFT code and UppASD 6.0.2", "known_error": "On oxides and fluorides with a U it was mostly too low, and came within a quarter of the measured ordering temperature for 7 of 9 in our first test but only 1 of 11 in a second, where it gave 0.1 to 2 times the measured one, and it was far too high for a ferromagnetic iodide."}, "notes": ["These values belong to the calculated collinear order, which may well not be the real one, and another order would have others.", "The couplings are from the energies of collinear orders, with the relaxed crystal held. 13 runs were made, in cells of up to 40 atoms. The k-meshes have 8 to 16 points.", "The Curie–Weiss temperature is much rougher than an ordering temperature, and can have the wrong sign where couplings compete.", "A coupling's neighbours are the number of such pairs that an atom of its first site has, on average.", "With the same couplings, quantum spins S would have mean-field and Curie–Weiss temperatures (S + 1)/S times as large as these classical ones.", "With a U the couplings and magnons may still be too strong. Classical spins order too low, which can hide that in the temperature.", "The values leave out spin–orbit coupling.", "The remaining notes are on the crystal's structure and ground state.", "r²SCAN+U+rVV10 can choose the wrong magnetic order, or give one to a crystal that really has none."], "caution": "The crystal's structure or ground state is in some doubt; see the notes after the results.", "structure": {"cell": {"a": 7.231, "b": 8.606, "c": 12.426, "beta": 120.09}, "sites": [["Rb", "2a", 0, 0, 0], ["Tl", "4e", 0.1971, 0.0885, 0.7446], ["Mo", "2d", 0.5, 0, 0.5], ["Br", "4e", 0.156, 0.1504, 0.4618], ["Br", "4e", 0.2824, 0.7608, 0.9174], ["Br", "4e", 0.4219, 0.0734, 0.2761]], "relaxed_in": "r²SCAN+U+rVV10 (U = 2.7 eV on Mo)", "starting_structure": "a calculated one from the Alexandria database"}, "values": {"curie_temperature_K": 3.5, "mean_field_temperature_K": 4.9, "curie_weiss_temperature_K": 4.9, "model_keeps_the_order": true, "magnon_bandwidth_meV": 1.6, "spin_wave_stiffness_meV_Å2": 6.7, "exchange_stiffness_pJ_per_m": 0.02, "mean_spins_with_what_they_induce_μB": {"Mo": 3.0}, "chief_couplings": [{"pair": "Mo–Mo", "distance_Å": 7.23, "neighbours": 2, "J_meV": 0.23}, {"pair": "Mo–Mo", "distance_Å": 7.56, "neighbours": 4, "J_meV": 0.19}, {"pair": "Mo–Mo", "distance_Å": 8.02, "neighbours": 4, "J_meV": -0.02}, {"pair": "Mo–Mo", "distance_Å": 8.61, "neighbours": 2, "J_meV": 0.07}]}, "ground_state": {"method": "r²SCAN+U+rVV10", "program": "dft", "energy_above_hull_meV_per_atom": 23, "magnetic_order": "ferromagnetic", "kind_of_order_is_decided_in_this_method": false}, "notes_on_the_results": {"notes": ["They are fitted to E = −Σ J e·e over pairs of unit vectors, so a positive J favours parallel spins. There are 4 couplings, out to 8.6 Å, which take in those of longer bonds. The fit misses the energies by 0.00 meV per spin, where those energies span 1.2 meV per spin.", "All of one atom's couplings add up to: Mo +1.26 meV.", "In the model this order is stable against every small turn, so no spiral, canting or other order lies lower.", "The magnons are from linear spin-wave theory without anisotropy. Their stiffness is the geometric mean of three principal values that run from 3.1 to 13 meV Å².", "The remaining notes are on the crystal's structure and ground state.", "The magnetic order is undecided, since the lowest states are too close to rank with confidence. The spins lie 7.2 Å or more apart and hardly couple, so they would be paramagnetic at all but the lowest temperatures.", "The gap depends on the order: in r²SCAN+U+rVV10 and on the same k-points, another state, with opposed spins and no net moment, has a gap that is 0.15 eV wider.", "The gap in r²SCAN+U+rVV10 may be too narrow, but a U on Mo or W can also open a gap in a crystal that is really a metal."]}, "run_times": {"this_property": ["r²SCAN+U+rVV10 single point, 13 runs (spin-polarised): from 18 s (20 atoms, 16 k-points) to 38 s (40 atoms, 8 k-points) on 16 vCPUs (Intel Xeon), summing to 5.9 min.", "UppASD, classical Heisenberg Monte Carlo temperature scan with the model's ground state and spin waves (2 spins and 12 couplings per cell, supercells of some thousands of spins): 40 s on 16 vCPUs (AMD EPYC).", "Together these used 1.8 vCPU-hours."]}}